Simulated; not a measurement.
{"subject": "A step of wet etching: the In–As bond of In(OH)₂(H₂O)–AsH₂, attacked in water by water, with 2 further water molecules", "context": "The cluster is a free molecule that stands for one site of InAs, with no lattice to hold it. A metal starts with at most four neighbours here, fewer than it has in many solids, and so may react far more easily than its film. Its levels include its uptake of water, which is taken to be fast, so they aren't like for like with a nonmetal's. It can take up only the case's own few waters, which it shares with any second metal, so it may still have too few. The etchant is met in rinses and every aqueous bath. Clusters and etchants are crossed systematically, so this needn't be a workable etch, and one step's rate isn't a film's etch rate.", "cluster_smiles": "[OH][In:1]([OH])(<-[OH2])[AsH2:2]", "etchant_smiles": "[OH2:3]", "numbered_atoms": "1 is the centre, 2 leaves it, and 3 or an atom like it attacks. Protons on N, O, S and halogens are free to move, so the names are of the starting forms.", "total_charge": 0, "method": {"search": "A learned potential (OrbMol-v2), with a correction for the solvent that we fitted to DFT, searched at random for the complexes, intermediates and saddles, with protons passing directly or by way of the other molecules. It kept only paths on which the named etchant breaks the named bond, though a water may bind the centre too, and which leave the cluster's other bonds whole. So an attack by another of the molecules, on another bond or on a capping group may be faster. Most of that search ran on a quicker network that we taught to copy the potential, which then refined the lowest. A second search tried more of the waters on each metal, and other ways of sharing them and their protons, at the minima and saddles of the likelier paths, and a third did so again at those that then seemed to decide the barrier. DFT converged those that seemed clearly lower, and ωB97M-V chose among them. B3LYP-D4 binds each of a metal's ligands about 10 kJ/mol more weakly than ωB97M-V. That, and its liking for H₃O⁺, were then allowed for in choosing those forms, the paths and the side wells. All structures are closed shells, so no path by way of radicals, or of the solid's own electrons and holes, was searched.", "structures_and_vibrations": "B3LYP-D4 in PySCF, in a C-PCM continuum of water with SMD's radii (but at least 2 Å for metals), then converged the lowest candidates, followed each saddle downhill to both its ends by relaxations in short steps, and gave the vibrations, by differences of its forces. Its basis is def2-SVP on H to F, and def2-TZVP on heavier atoms without the main groups' f functions, with diffuse functions on N, chalcogens and halogens. Every structure, vibration and energy here is from DFT or beyond. ", "energies": "Final energies are single points by PySCF, in the def2-TZVPD basis with density fitting, in SMD's continuum of water at 25 °C, with SMD18's radii for Br and I and at least 2 Å for each metal. Elements past Kr have def2's scalar-relativistic core potentials, and there is no other relativity, no spin–orbit coupling and no counterpoise correction. The second continuum is C-PCM, with 1.2 times the van der Waals radii (1.32 Å for H, and at least 2.4 Å for metals) and no surface tensions. The values in a vacuum are on the same structures. There most ions with two or more negative charges don't bind their last electrons, which only the basis holds in. CCSD(T) is a composite estimate of its basis limit in a vacuum, with ωB97M-V's solvation energy added: Hartree–Fock in quadruple zeta, MP2's correlation extrapolated from triple and quadruple zeta (both by PySCF), and Psi4's DLPNO-CCSD(T) less its local MP2 in triple zeta, with its normal cut-offs, but for a tight one on pairs and looser ones on triples. The bases are jun-cc-pV(n+d)Z for H, B to F and Al to Cl, cc-pwCVnZ for the d block, and aug-cc-pwCVnZ less its highest diffuse shell for the heavier p block, with core potentials from Cu on. The d block's outer cores and the heavier p block's d shells are correlated, and other cores are frozen. On 14 small reactions of ours, the local approximation was 0.014 eV (0.6% of their mean size) from canonical CCSD(T) on average, and at most 0.04 eV (3%), and bound every complex a little too weakly. ωB97M-V was repeated in def2-QZVPPD, as a check of the basis. Psi4 repeated ωB97M-V as a second code, with PCMSolver's IEF-PCM on the same spheres, in the median of five tilings. It began from PySCF's orbitals in a small basis, and took from PySCF SMD's surface tensions and any core potentials' integrals.", "charges_and_bond_orders": "Charges, Wiberg's bond orders (both in intrinsic atomic orbitals) and frontier levels are ωB97M-V's in SMD. Atoms are numbered by their lines in that point's own structure, and angles are in degrees.", "free_energies": "A free energy adds to each method's energy the zero-point and thermal terms of a rigid rotor and harmonic oscillator, with Grimme's free-rotor entropy for soft modes, at 1 mol/L. Each state is the lowest arrangement that was found for it, with no symmetry number or entropy of conformers, so values are for one bond. Changes of conformer and of hydrogen bonds, the moves of protons away from an intermediate's centre or within the reactants' and products' complexes, and a metal's uptake of water are all taken to be fast.", "barriers_and_rates": "The barrier is the largest rise in free energy along the path, from the separate reactants, their complex, or any intermediate that is reached before that rise's top. B3LYP-D4, with estimated thermal terms, judges which minima off the path are so reached. But where such a minimum seemed deep enough to raise the barrier, and its way in lay within about 30 kJ/mol of that top, ωB97M-V at 25 °C settles it for all methods. Every method's barrier is along the path that is lowest by ωB97M-V, which needn't be its own lowest. Rates are Eyring's, with no tunnelling or recrossing. The continuum is that of pure water at 25 °C at every temperature, which is a rough stand-in for a hot or concentrated bath, and its own entropy is counted in the energy. Bringing molecules together costs a gas's entropy here, so a barrier from the separate reactants probably grows too fast with temperature, by roughly 15 kJ/mol in 100 K, and these rates give no reliable activation energy."}, "known_errors": "These calculations missed their check against measurements, in every method. On 31 measured rates of molecules in water, ωB97M-V's barriers are 13 kJ/mol (17%) off on average, which is over a hundredfold in rate. It orders 49 of 53 clearly different pairs of molecules' rates rightly, but its differences are about as far off as the measured ones are large. Against 19 etch rates of Si, Ge and their compounds, each taken as one site's barrier, it's 27 kJ/mol (30%) off, and orders only 16 of 21 clear pairs rightly, so it doesn't predict selectivities. Its 22 activation energies are 30 kJ/mol (51%) too low on average. No molecule tested an oxidation, fluoride's attack on Si, or any bond of Si or Ge but Si–O, and nothing tested HfO₂, ZrO₂, a low-k film or any III–V compound but AlN. For metals, ωB97M-V's barriers are 15 kJ/mol (29%) too low on average for eight exchanges on dissolved Al and Ga. Against nine etch rates of metals' oxides they are 44 (54%) too low, and order only 8 of 14 clear pairs rightly. In our own tests, three new searches in place of the one, with an earlier and less thorough way of following them up, moved 102 barriers by 4 kJ/mol (6%) on average, 13 of them by over 10, and by at most 26. Converging and vibrating the structures again in a triple-zeta basis on every atom moved 21 smaller cases' barriers by 1.2 kJ/mol (1.4%) on average, and by at most 4. The forces leave out the grid's response. Adding it, on a finer grid, moved 34 structures' free energies by 0.3 kJ/mol on average (0.4% of a typical barrier), and by at most 3.", "separate_reactants": {"about": "The zero of every level is the cluster alone at 1 mol/L, and the etchant together with its waters at 18.4 mol/L, which is pure water's 55.3 shared among such clusters, each in the continuum. Its metal has taken up no more water there, so the other levels include any that it then binds.", "cluster": {"centre": "In2", "centre's_charge": 1.33, "centre's_neighbours": [{"atoms": "In2–As5", "group": "AsH₂, which leaves", "length_ang": 2.59, "bond_order": 0.94, "charge": -0.16}, {"atoms": "In2–O1", "group": "OH", "length_ang": 2.078, "bond_order": 0.55, "charge": -1.02, "hydrogen_bonds_accepted": 0, "angle_from_the_leaving_atom": 128}, {"atoms": "In2–O3", "group": "OH₂", "length_ang": 2.346, "bond_order": 0.23, "charge": -0.73, "hydrogen_bonds_accepted": 0, "angle_from_the_leaving_atom": 106}, {"atoms": "In2–O4", "group": "OH", "length_ang": 2.08, "bond_order": 0.55, "charge": -1.02, "hydrogen_bonds_accepted": 0, "angle_from_the_leaving_atom": 128}], "highest_filled_eV": -8.872, "lowest_empty_eV": 0.272}, "etchant_with_its_waters": {"molecules": "3 H₂O", "highest_filled_eV": -11.383}}, "mechanism": "hydrolysis, in which the metal's uptake of water isn't counted as a step of its own", "lowest_path_found": [{"point": "the reactants' complex", "molecules": "AsInH₆O₃ + 3 H₂O", "free_energy_at_25_C_kJ_per_mol": {"ωB97M-V": -2.5, "PBE0-D3(BJ)": -13.2, "r²SCAN-D4": -15.3, "LC-ωPBE-D3(BJ)": -2.8, "ωB97M-V in C-PCM": -16.8}, "energy_without_thermal_terms_by_ωB97M-V_kJ_per_mol": -63.5, "centre": "In2", "centre's_charge": 1.32, "centre's_neighbours": [{"atoms": "In2–As5", "group": "AsH₂, which leaves", "length_ang": 2.589, "bond_order": 0.96, "charge": -0.15}, {"atoms": "In2–O1", "group": "OH₂", "length_ang": 2.267, "bond_order": 0.29, "charge": -0.75, "hydrogen_bonds_accepted": 0, "angle_from_the_leaving_atom": 110}, {"atoms": "In2–O3", "group": "OH", "length_ang": 2.094, "bond_order": 0.51, "charge": -0.94, "hydrogen_bonds_accepted": 1, "angle_from_the_leaving_atom": 126}, {"atoms": "In2–O4", "group": "OH", "length_ang": 2.093, "bond_order": 0.51, "charge": -0.95, "hydrogen_bonds_accepted": 1, "angle_from_the_leaving_atom": 124}]}, {"point": "saddle 1", "what": "Between the two ends of its descents, H15 moves from O6 to O7, H16 moves from O4 to O6 and H18 moves from O7 to As5.", "unstable_mode_per_cm": "1074i", "that_mode_mostly_changes": ["O7–H18", "As5–H18"], "free_energy_at_25_C_kJ_per_mol": {"ωB97M-V": 102.6, "PBE0-D3(BJ)": 83.5, "r²SCAN-D4": 78.1, "LC-ωPBE-D3(BJ)": 85.2, "ωB97M-V in C-PCM": 106.4}, "energy_without_thermal_terms_by_ωB97M-V_kJ_per_mol": 52.1, "centre": "In2", "centre's_charge": 1.41, "centre's_neighbours": [{"atoms": "In2–As5", "group": "AsH₃, which leaves", "length_ang": 2.6, "bond_order": 0.74, "charge": 0.05}, {"atoms": "In2–O1", "group": "OH", "length_ang": 2.101, "bond_order": 0.5, "charge": -0.96, "hydrogen_bonds_accepted": 1, "angle_from_the_leaving_atom": 114}, {"atoms": "In2–O3", "group": "OH", "length_ang": 2.079, "bond_order": 0.57, "charge": -1.01, "hydrogen_bonds_accepted": 0, "angle_from_the_leaving_atom": 123}, {"atoms": "In2–O4", "group": "OH", "length_ang": 2.11, "bond_order": 0.49, "charge": -0.97, "hydrogen_bonds_accepted": 1, "angle_from_the_leaving_atom": 103}], "other_changing_bonds": [{"atoms": "As5–H18", "length_ang": 1.702, "bond_order": 0.62}, {"atoms": "O7–H15", "length_ang": 1.025, "bond_order": 0.67}, {"atoms": "O7–H18", "length_ang": 1.335, "bond_order": 0.31}]}, {"point": "intermediate 1", "what": "an intermediate with the bond whole, and no new group other than water on the metal", "molecules": "AsInH₈O₄ + 2 H₂O", "free_energy_at_25_C_kJ_per_mol": {"ωB97M-V": 47.4, "PBE0-D3(BJ)": 49.6, "r²SCAN-D4": 37.9, "LC-ωPBE-D3(BJ)": 37.9, "ωB97M-V in C-PCM": 49.5}, "energy_without_thermal_terms_by_ωB97M-V_kJ_per_mol": -7.6, "centre": "In2", "centre's_charge": 1.48, "centre's_neighbours": [{"atoms": "In2–As5", "group": "AsH₃, which leaves", "length_ang": 2.817, "bond_order": 0.46, "charge": 0.28}, {"atoms": "In2–O1", "group": "OH", "length_ang": 2.093, "bond_order": 0.51, "charge": -0.95, "hydrogen_bonds_accepted": 1, "angle_from_the_leaving_atom": 94}, {"atoms": "In2–O3", "group": "OH", "length_ang": 2.097, "bond_order": 0.5, "charge": -0.95, "hydrogen_bonds_accepted": 1, "angle_from_the_leaving_atom": 92}, {"atoms": "In2–O4", "group": "OH₂", "length_ang": 2.314, "bond_order": 0.26, "charge": -0.76, "hydrogen_bonds_accepted": 0, "angle_from_the_leaving_atom": 179}, {"atoms": "In2–O6", "group": "OH", "length_ang": 2.074, "bond_order": 0.56, "charge": -1.01, "hydrogen_bonds_accepted": 0, "angle_from_the_leaving_atom": 95}], "imaginary_modes_counted_as_real_per_cm": ["68i"]}, {"point": "saddle 2", "what": "Between the two ends of its descents, In2–As5 breaks.", "unstable_mode_per_cm": "62i", "that_mode_mostly_changes": ["In2–As5"], "free_energy_at_25_C_kJ_per_mol": {"ωB97M-V": 49.7, "PBE0-D3(BJ)": 62.8, "r²SCAN-D4": 45.0, "LC-ωPBE-D3(BJ)": 48.2, "ωB97M-V in C-PCM": 46.5}, "energy_without_thermal_terms_by_ωB97M-V_kJ_per_mol": 6.8, "centre": "In2", "centre's_charge": 1.53, "centre's_neighbours": [{"atoms": "In2–As5", "group": "AsH₃, which leaves", "length_ang": 3.49, "bond_order": 0.16, "charge": 0.17}, {"atoms": "In2–O1", "group": "OH", "length_ang": 2.059, "bond_order": 0.57, "charge": -1.0, "hydrogen_bonds_accepted": 0, "angle_from_the_leaving_atom": 74}, {"atoms": "In2–O3", "group": "OH₂", "length_ang": 2.336, "bond_order": 0.25, "charge": -0.75, "hydrogen_bonds_accepted": 0, "angle_from_the_leaving_atom": 80}, {"atoms": "In2–O4", "group": "OH", "length_ang": 2.1, "bond_order": 0.5, "charge": -0.96, "hydrogen_bonds_accepted": 1, "angle_from_the_leaving_atom": 171}, {"atoms": "In2–O6", "group": "OH", "length_ang": 2.06, "bond_order": 0.57, "charge": -1.01, "hydrogen_bonds_accepted": 0, "angle_from_the_leaving_atom": 76}, {"atoms": "In2–O8", "group": "OH₂", "length_ang": 2.372, "bond_order": 0.22, "charge": -0.72, "hydrogen_bonds_accepted": 0, "angle_from_the_leaving_atom": 94}]}, {"point": "the products' complex", "molecules": "InH₇O₅ + AsH₃ + H₂O", "free_energy_at_25_C_kJ_per_mol": {"ωB97M-V": 45.2, "PBE0-D3(BJ)": 55.7, "r²SCAN-D4": 40.7, "LC-ωPBE-D3(BJ)": 41.8, "ωB97M-V in C-PCM": 50.2}, "energy_without_thermal_terms_by_ωB97M-V_kJ_per_mol": -1.6, "centre": "In2", "centre's_charge": 1.58, "centre's_neighbours": [{"atoms": "In2–As5", "group": "AsH₃, which leaves", "length_ang": 4.18, "bond_order": 0.04, "charge": 0.13}, {"atoms": "In2–O1", "group": "OH", "length_ang": 2.06, "bond_order": 0.59, "charge": -1.0, "hydrogen_bonds_accepted": 0}, {"atoms": "In2–O3", "group": "OH", "length_ang": 2.088, "bond_order": 0.51, "charge": -0.95, "hydrogen_bonds_accepted": 1}, {"atoms": "In2–O4", "group": "OH₂", "length_ang": 2.311, "bond_order": 0.26, "charge": -0.74, "hydrogen_bonds_accepted": 0}, {"atoms": "In2–O6", "group": "OH", "length_ang": 2.063, "bond_order": 0.57, "charge": -1.01, "hydrogen_bonds_accepted": 0}, {"atoms": "In2–O8", "group": "OH₂", "length_ang": 2.355, "bond_order": 0.23, "charge": -0.72, "hydrogen_bonds_accepted": 0}]}], "barrier": {"at_25_C_kJ_per_mol": {"ωB97M-V": 105.1, "PBE0-D3(BJ)": 96.7, "r²SCAN-D4": 93.4, "LC-ωPBE-D3(BJ)": 88.0, "ωB97M-V in C-PCM": 123.2}, "range_over_the_methods_kJ_per_mol": 35.2, "that_range_as_percent_of_ωB97M-V's_barrier": 33, "by_ωB97M-V_it_runs": "from the reactants' complex to saddle 1", "its_parts_by_ωB97M-V_kJ_per_mol": {"energy_in_a_vacuum": 159.3, "the_continuum": -43.7, "zero_point_energy": -14.2, "thermal_enthalpy": -2.5, "minus_T_times_entropy": 6.2}, "the_same_rise_by_the_structures'_B3LYP-D4_kJ_per_mol": 102.2, "the_same_rise_in_repeats_kJ_per_mol": {"ωB97M-V/def2-QZVPPD": 108.1, "ωB97M-V by Psi4": 105.4}}, "rates": [{"celsius": 25, "barrier_by_ωB97M-V_kJ_per_mol": 105.1, "log10_of_the_rate_per_second_in_pure_water": {"ωB97M-V": -5.6, "PBE0-D3(BJ)": -4.2, "r²SCAN-D4": -3.6, "LC-ωPBE-D3(BJ)": -2.6, "ωB97M-V in C-PCM": -8.8}}, {"celsius": 80, "barrier_by_ωB97M-V_kJ_per_mol": 113.6, "log10_of_the_rate_per_second_in_pure_water": {"ωB97M-V": -3.9, "PBE0-D3(BJ)": -1.6, "r²SCAN-D4": -1.1, "LC-ωPBE-D3(BJ)": -1.4, "ωB97M-V in C-PCM": -5.5}}, {"celsius": 160, "barrier_by_ωB97M-V_kJ_per_mol": 129.5, "log10_of_the_rate_per_second_in_pure_water": {"ωB97M-V": -2.7, "PBE0-D3(BJ)": -0.4, "r²SCAN-D4": 0.3, "LC-ωPBE-D3(BJ)": -0.6, "ωB97M-V in C-PCM": -3.1}}], "net_reaction": {"about": "That bond's reaction with the neutral reagent, between separate molecules in the continuum with no explicit water, each at 1 mol/L but for water, which is pure. Against eight measured equilibria, ωB97M-V's net reactions are 28 kJ/mol (109%) too favourable for the four in which HF replaces a borate's OH, and 6 (47%) off on average for the rest.", "smiles": "O + [OH][In]([OH])(<-[OH2])[AsH2] >> [AsH3] + [OH][In]([OH])([OH])<-[OH2]", "free_energy_at_25_C_kJ_per_mol": {"ωB97M-V": 39.3, "PBE0-D3(BJ)": 50.1, "r²SCAN-D4": 41.3, "LC-ωPBE-D3(BJ)": 35.0, "CCSD(T)": 39.5, "ωB97M-V in C-PCM": 41.1}, "energy_without_thermal_terms_by_ωB97M-V_kJ_per_mol": 62.0}, "starts_in_the_search": 10115, "series": ["In(OH)₂(H₂O) bound to an element of group V, in which what changes is the group that leaves", "M(OH)₂(H₂O)–AsH₂, in which what changes is the element M", "In(OH)₂(H₂O)–AsH₂ with each etchant"], "structures_ang": {"the separate cluster": ["O -0.539 2.284 -0.703", "In -0.107 0.570 0.389", "O -0.529 -0.839 -1.438", "O -1.982 0.349 1.265", "As 2.180 -0.184 1.342", "H 0.273 2.638 -1.095", "H -0.407 -1.780 -1.226", "H -1.444 -0.767 -1.762", "H -1.946 -0.334 1.951", "H 2.767 -0.292 -0.064", "H 1.734 -1.646 1.341"], "the reactants' complex": ["O -1.496 0.815 0.177", "In -0.765 -0.922 -1.083", "O 1.078 -0.114 -1.667", "O -0.075 -2.020 0.560", "As -2.651 -1.707 -2.674", "O 0.424 1.657 1.737", "O 2.243 1.816 -0.294", "O 0.801 -0.850 2.757", "H -0.775 1.195 0.783", "H 1.051 0.123 -2.607", "H -0.709 -2.719 0.781", "H 1.726 -1.115 2.869", "H -3.716 -1.108 -1.756", "H -2.545 -0.427 -3.501", "H 1.152 1.765 1.074", "H -1.826 1.556 -0.357", "H 1.832 1.074 -0.836", "H 3.138 1.513 -0.081", "H 0.625 0.797 2.187", "H 0.486 -1.328 1.930"], "saddle 1": ["O -2.292 -0.632 0.591", "In -1.026 -0.772 -1.080", "O -2.143 -1.836 -2.473", "O 0.509 -2.002 -0.317", "As 0.242 1.423 -1.656", "O 1.545 -0.449 1.604", "O 2.505 1.598 0.336", "O -0.872 0.541 2.500", "H -3.101 -0.146 0.368", "H -1.750 -1.724 -3.352", "H 0.147 -2.840 0.010", "H -1.176 0.193 3.352", "H 0.602 1.388 -3.116", "H -0.751 2.552 -1.646", "H 2.190 0.774 0.858", "H 1.202 -1.083 0.907", "H 3.340 1.348 -0.094", "H 1.572 1.647 -0.618", "H -1.462 0.109 1.811", "H 0.720 -0.090 2.014"], "intermediate 1": ["O 1.072 0.251 1.690", "In 0.454 0.275 -0.309", "O -0.830 -1.255 -0.945", "O -1.437 1.373 0.451", "As 2.737 -1.086 -1.242", "O 0.774 1.956 -1.481", "O -1.150 0.621 3.062", "O -3.189 -0.081 -1.060", "H 1.676 -0.491 1.843", "H -0.433 -1.731 -1.690", "H -1.528 1.177 1.418", "H -2.218 0.957 0.005", "H 3.967 -0.290 -1.597", "H 2.602 -1.897 -2.506", "H 1.594 1.830 -1.981", "H -1.023 1.343 3.695", "H 3.370 -2.127 -0.353", "H -0.240 0.433 2.683", "H -2.360 -0.645 -1.104", "H -3.839 -0.615 -0.580"], "saddle 2": ["O -0.698 1.179 -1.478", "In -0.242 0.361 0.356", "O -0.323 -1.798 -0.532", "O -2.109 0.134 1.289", "As 2.723 0.330 -1.484", "O 1.193 -0.145 1.744", "O -2.680 -2.355 0.612", "O 0.030 2.606 1.073", "H -0.161 0.752 -2.162", "H -1.181 -2.184 -0.195", "H -2.022 0.244 2.248", "H 0.381 -2.357 -0.166", "H 3.095 1.698 -2.040", "H 2.466 -0.273 -2.859", "H 2.043 -0.176 1.277", "H -3.448 -2.362 0.021", "H 4.166 -0.155 -1.426", "H -2.589 -1.403 0.928", "H 0.026 2.703 2.040", "H -0.669 3.200 0.753"], "the products' complex": ["O -2.251 1.835 1.255", "In -0.572 0.830 0.610", "O -0.775 -1.140 -0.051", "O -0.328 0.077 2.782", "As 1.834 -0.103 -2.679", "O 1.332 1.621 0.672", "O -0.144 -2.510 2.118", "O -0.873 1.662 -1.572", "H -2.579 2.402 0.541", "H -0.211 -1.266 -0.830", "H -0.281 -0.920 2.736", "H -1.101 0.284 3.333", "H 2.422 -0.544 -4.012", "H 1.803 -1.510 -2.100", "H 1.692 1.629 -0.229", "H -0.884 -3.084 2.368", "H 3.186 0.233 -2.066", "H -0.388 -2.129 1.221", "H -0.170 1.260 -2.129", "H -1.711 1.371 -1.969"]}, "run_times": ["search by a learned potential (OrbMol-v2) plus a model of solvation, 6 runs (9 to 20 atoms): 87 to 965 s each on 16 vCPUs (AMD EPYC, Intel Xeon).", "convergence of saddles, with the descents to their ends, by B3LYP-D4 in C-PCM water, in PySCF, 3 runs (20 atoms): 532 to 845 s each on 8 vCPUs (AMD EPYC, Intel Xeon).", "relaxation of the lowest candidates by B3LYP-D4 in C-PCM water, in PySCF, 4 runs (20 atoms): 242 to 319 s each on 8 vCPUs (AMD EPYC, Intel Xeon).", "vibrations by B3LYP-D4 in C-PCM water, in PySCF, 5 runs (20 atoms): 315 to 463 s each on 16 vCPUs (AMD EPYC).", "def2-TZVPD single points in PySCF, in four functionals in SMD water, and in ωB97M-V also in C-PCM and a vacuum, 12 runs (3 to 20 atoms): 18 to 626 s each on 4 vCPUs (AMD EPYC, Intel Xeon).", "relaxation of the lowest candidates by B3LYP-D4 in C-PCM water, in PySCF, 5 runs (3 to 11 atoms): 17 to 184 s each on 4 vCPUs (AMD EPYC, Intel Xeon).", "vibrations by B3LYP-D4 in C-PCM water, in PySCF, 5 runs (3 to 11 atoms): 7 to 252 s each on 4 vCPUs (AMD EPYC, Intel Xeon).", "search by a learned potential (OrbMol-v2) plus a model of solvation, 3 runs (3 to 10 atoms): 10 to 211 s each on 4 vCPUs (AMD EPYC).", "ωB97M-V/def2-QZVPPD single point in SMD water, in PySCF, 5 runs (20 atoms): 195 to 343 s each on 8 vCPUs (AMD EPYC).", "ωB97M-V/def2-QZVPPD single point in SMD water, in PySCF, 2 runs (9 to 11 atoms): 47 to 96 s each on 4 vCPUs (Intel Xeon)."]}